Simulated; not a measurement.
{"formula": "NiMoO4", "space_group": "P2/c", "property": "core-level binding energy in X-ray photoemission", "of": {"line": "Ni 2p3/2"}, "method": {"name": "r²SCAN+U (U = 2.4 eV on Ni and 2.7 eV on Mo) without the valence electrons' spin–orbit coupling, with a core electron taken out of one atom in a supercell of 96 atoms, and the valence electrons relaxed (ΔSCF)", "program": "dft", "known_error": "We have set no line with a U against a measurement. Without one, r²SCAN's own energies in crystals with a gap were usually too high, by up to 1.3 eV for a 1s line and 3.8 for others."}, "notes": ["The spins were started in the crystal's antiferromagnetic order. The calculated moment on Ni, if it is real, would split the line into a multiplet. The hole's spin is lined up with it in the cheaper way, and only that one energy is given. Whether the hole leaves its atom in the same spin state isn't checked.", "Counted from the valence band's top, an energy tells as much of that top as of the atom's charge, and a spectrum that is counted from the Fermi level would lie higher.", "The energies are the calculation's own, with no measured line to set their scale. In the supercell, the DFT code's search for a lower state of the electrons was off. Satellites, vibrations and surfaces are left out.", "The remaining notes are on the crystal's structure and ground state.", "In our tests on oxides of divalent Mn or Ni, the gap in r²SCAN with a U was mostly too narrow, by up to 1.8 eV.", "r²SCAN+U can choose the wrong magnetic order, or give one to a crystal that really has none."], "values": {"binding_energy_from_the_valence_band_top_eV": 856.14, "counted_from": "the valence band's top"}, "structure": {"cell": {"a": 4.603, "b": 5.687, "c": 4.871, "beta": 90.77}, "sites": [["Ni", "2e", 0, 0.1611, 0.25], ["Mo", "2f", 0.5, 0.6862, 0.25], ["O", "4g", 0.2425, 0.122, 0.9056], ["O", "4g", 0.2798, 0.3922, 0.4341]], "relaxed_in": "r²SCAN+U (U = 2.4 eV on Ni and 2.7 eV on Mo)", "starting_structure": "a calculated one from the Materials Project"}, "ground_state": {"method": "r²SCAN+U", "program": "dft", "energy_above_hull_meV_per_atom": 0, "magnetic_order": "antiferromagnetic"}, "notes_on_the_results": {"notes": ["The same calculation in plain r²SCAN gives 856.16 eV.", "The hole leaves the supercell charged. The DFT code adds 0.33 eV for its periodic images, with the electrons' permittivity of 5.8 to 6.9 that it gives in PBEsol+U."]}, "run_times": {"this_property": ["r²SCAN+U single point (24 atoms, 16 k-points, spin-polarised): 15 s on 4 vCPUs (AMD EPYC).", "PBEsol+U DFPT permittivity and Born charges with their ground state (24 atoms, 72 k-points, further k-points of its own for the field's response, spin-polarised): 83 s on 16 vCPUs (AMD EPYC).", "pydefect, image-charge correction: 2 s on 4 vCPUs (AMD EPYC).", "r²SCAN+U ΔSCF core-level binding energy from a ground state and a core-hole run (96 atoms, 4 k-points, spin-polarised): 3.9 min on 16 vCPUs (AMD EPYC).", "r²SCAN single point (24 atoms, 16 k-points, spin-polarised): 15 s on 4 vCPUs (AMD EPYC).", "r²SCAN ΔSCF core-level binding energy from a ground state and a core-hole run (96 atoms, 4 k-points, spin-polarised): 4.0 min on 16 vCPUs (AMD EPYC).", "Together these used 2.5 vCPU-hours."]}}